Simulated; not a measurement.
{"formula": "Sr4CaO5", "space_group": "I4/m", "property": "point defect", "of": {"defect": "F on O's site", "site": ["O", "2b", 0, 0, 0.5]}, "method": {"name": "r²SCAN supercell at one k-point, searched from several starting structures in PBEsol, corrected for its size, and set against HSE06's band edges", "program": "VASP 6.6.1, with our DFT code for the band edges and the permittivity, and pydefect 0.10.1 for the correction", "known_error": "Twenty donors' levels were 0.15 eV from measured ones on average, but the seven deeper than 0.1 eV were 0.4 off and the worst 1.4; formation energies were 0.5 eV off for Schottky and Frenkel pairs, nearly all in halides, and a like calculation of neutral oxygen vacancies was 0.8 eV off."}, "notes": ["Charges from +1 to −1 were calculated, in a supercell of 50 atoms whose images lie 9.5 Å apart. There, at one mean-value k-point, away from Γ, VASP relaxed eleven defect structures with PBEsol, and then, with r²SCAN, the best at each charge that the defect held. A relaxation stops, often at its first step in the second functional, once it is predicted to gain under 4 meV more in the first or 8 meV in the second, and that gain is counted. One that runs out of steps may have up to 50 meV left. The size correction (after Kumagai and Oba) uses a static permittivity of 18 to 23 by axis. Of two sites it is on the one that is lowest at a charge of +1, by 0.04 eV in PBEsol. Its other charges were started only there, and on another site its levels may differ.", "The remaining notes are on the crystal's structure and ground state.", "The gap in r²SCAN is typically 20 to 30% too narrow, by our tests."], "caution": "Some of these results are doubtful; see the notes after them.", "structure": {"cell": {"a": 8.044, "c": 5.101}, "sites": [["Sr", "8h", 0.2021, 0.3995, 0], ["Ca", "2a", 0, 0, 0], ["O", "2b", 0, 0, 0.5], ["O", "8h", 0.0952, 0.7102, 0]], "relaxed_in": "r²SCAN", "starting_structure": "a calculated one from the Alexandria database"}, "values": {"host_band_gap_eV": 4.89, "stable_charges": [1, 0], "further_charges_may_be_stable": true, "transition_levels": [{"charges": "+1/0", "above_valence_band_eV": 4.87, "below_conduction_band_eV": 0.02, "kind": "shallow donor"}], "formation_energy_with_fermi_level_at_valence_band_top_eV": {"+1": -3.62, "0": 1.25}, "formation_energy_with_fermi_level_in_mid_gap_eV": -1.17, "growth_for_these_energies": {"favours_the_defect": "most", "chemical_potentials_from_elements_at_0_K_eV": {"F": -6.36, "O": -5.95}, "in_equilibrium_with": ["the phases into which the crystal would decompose, in its place", "elemental Sr", "solid SrO from the Materials Project", "solid SrF₂ from the Materials Project"]}}, "ground_state": {"method": "r²SCAN", "program": "our DFT code", "energy_above_hull_meV_per_atom": 20, "magnetic_order": "none"}, "notes_on_the_results": {"notes": ["Aligned by the mean electrostatic potential, HSE06's valence-band top lies 0.74 eV below r²SCAN's, and its conduction-band bottom 0.32 eV above r²SCAN's, whose gap is 3.83 eV with the supercell's settings. Unless it is said below, a deep level stays put while those edges move, so its depth changes by that edge's shift.", "The level (+1/0) is shallow: no deeper state of its electron was found by a search that began in PBEsol, and a hydrogen-like model with a calculated band mass of 0.53 free-electron masses binds it by roughly 0.02 eV.", "At a charge of +1, it has 4 Sr at 2.61 Å and 2 Ca at 2.69 to 2.72 Å, where O had 4 Sr at 2.53 Å and 2 Ca at 2.55 Å.", "These energies put the crystal 20 meV per atom above its competing phases of other formulas, which is within the functional's error, so it is taken as level with them, which narrows the chemical potentials' range or fixes them.", "At a charge of −1 the extra electrons spread widely from each of the search's usual starting structures that settled in PBEsol, whose conduction band lies too low. So four distorted starting structures were relaxed again at a k-point where that band lies 0.66 eV higher. None gave a settled structure with those electrons localised in the gap. A DX centre isn't ruled out.", "F₂ and O₂ are taken as no richer than at 1000 K and 1 bar, and all else is at 0 K. With the Fermi level less than 3.62 eV above the valence-band top its energy is below zero, so it would form until it had pushed the Fermi level back.", "Only the nearest neighbours are listed, so longer bonds may be left out. HSE06 often makes so wide a gap too narrow, by a few tenths of an eV or, in the widest, by over 2 eV, so levels may lie further from one edge or both than is given, and one just inside the true gap may be missed. The edges' error also passes into the formation energies of charged states, and of those with a shallow or localised carrier."]}, "run_times": {"this_property": ["Our DFT code, r²SCAN single point (10 atoms, 48 k-points): 6 s on 4 vCPUs (AMD EPYC).", "Our DFT code, HSE06 single point with band energies (10 atoms, 45 k-points, bands at 2 k-points): 27 s on 16 vCPUs (AMD EPYC).", "Our DFT code, r²SCAN single point with band energies (10 atoms, 6×6×6 k-mesh, bands at 4 k-points): 10 s on 4 vCPUs (AMD EPYC).", "Our DFT code, r²SCAN DFPT Γ-point phonons, permittivity and Born charges with their ground state (10 atoms, 48 k-points, further k-points of its own for the field's response): 15 s on 16 vCPUs (AMD EPYC).", "pydefect, finite-size charge corrections, 10 runs: 2 to 3 s each on 4 vCPUs (AMD EPYC), summing to 21 s.", "Its runs, timed or not, include those on the perfect crystal, and any on an element, but not those behind its hull of competing phases."]}}